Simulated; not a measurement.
{"formula": "Cs2PdSb2", "space_group": "Cmcm", "property": "relaxed structure and formation energy", "method": {"name": "r²SCAN+rVV10", "program": "dft", "known_error": "On compounds with a large volume per atom in our tests, it missed measured formation enthalpies by 0.06 eV per atom and volumes by 1.7% on average. Its competing phases and elements may have used one too. Put on one zero, their energies agreed within 0.13 meV per atom in nine of ten, but about one magnetic run in fifty ended in another state."}, "notes": ["A learned potential took the relaxation's first steps, and DFT finished it. No distortion of lower symmetry was looked for, except any that an order of spins or orbitals brings, so the crystal may be unstable against one.", "The values with spin–orbit coupling rest on a further run, with no atom moved. All the others leave it out.", "The hull is built from a list of measured and predicted phases of these elements, in the same method. Most of those were relaxed by a learned potential and then loosely by DFT, which in a few left the potential's cell as it was.", "In our tests the cohesive energies of 22 transition metals missed by 0.4 eV per atom on average, and a compound carries its elements' errors in proportion.", "A label such as Cs1 counts that element's sites, in the structure's order.", "Our list of phases has no other structure of this formula, so none was compared.", "Without spin–orbit coupling, a narrow gap in r²SCAN+rVV10 of a compound of Sb, Te, Hg or Tl can be too wide as well as too narrow."], "values": {"formation_energy_eV_per_atom": -0.623, "energy_above_hull_meV_per_atom": 0, "cohesive_energy_eV_per_atom": 2.94, "band_gap_eV": 0.94, "gap_is_direct": false, "least_direct_gap_eV": 1.12, "density_g_per_cm3": 5.32, "volume_Å3_per_atom": 38.41, "magnetic_order": "none", "formation_energy_with_spin_orbit_eV_per_atom": -0.623, "band_gap_with_spin_orbit_eV": 0.94, "least_direct_gap_with_spin_orbit_eV": 1.1, "dimensions_of_bonding": 3, "is_polar": false, "nearest_neighbours_Å": {"Pd–Sb": 2.67, "Cs–Pd": 3.44, "Cs–Sb": 3.84}, "neighbours": {"Cs1": "2 Pd at 3.44 Å (59° apart), 6 Sb (2 at 3.84 and 4 at 3.95 Å) and 4 Cs (2 at 4.03 and 2 at 4.51 Å) [2 more Sb at 4.72 Å]", "Cs2": "8 Sb (2 at 3.89, 4 at 4.13 and 2 at 4.66 Å), 6 Cs (2 at 4.03, 2 at 4.51 and 2 at 4.60 Å) and 4 Pd at 4.41 Å", "Pd": "4 Sb at 2.67 Å, 2 Pd at 3.39 Å and 2 Cs at 3.44 Å", "Sb": "2 Pd at 2.67 Å, 1 Sb at 2.79 Å and 8 Cs (6 at 3.84 to 4.13 and 2 at 4.66 to 4.72 Å) [2 more Sb at 4.55 Å]"}, "lowest_mixture_of_other_formulas": [{"formula": "CsPd2Sb2", "space_group": "C2/m", "share_of_atoms": 0.5, "formation_energy_eV_per_atom": -0.544, "structure_is_from": "Alexandria"}, {"formula": "Cs5Sb4", "space_group": "C2/m", "share_of_atoms": 0.3, "formation_energy_eV_per_atom": -0.626, "structure_is_by_analogy": true}, {"formula": "Cs2Sb", "space_group": "Pnma", "share_of_atoms": 0.2, "formation_energy_eV_per_atom": -0.616, "structure_is_from": "the Materials Project"}], "energy_above_that_mixture_meV_per_atom": -40}, "structure": {"cell": {"a": 7.532, "b": 15.06, "c": 6.772}, "sites": [["Cs", "4c", 0, 0.1988, 0.25], ["Cs", "4c", 0, 0.6036, 0.25], ["Pd", "4a", 0, 0, 0], ["Sb", "8g", 0.1851, 0.8992, 0.25]], "relaxed_in": "r²SCAN+rVV10", "before_relaxation": {"source": "a calculated one from the Materials Project", "space_group": "Cmcm", "cell": {"a": 7.694, "b": 15.255, "c": 6.84}, "sites": [["Cs", "4c", 0, 0.1999, 0.25], ["Cs", "4c", 0, 0.5997, 0.25], ["Pd", "4a", 0, 0, 0], ["Sb", "8g", 0.1815, 0.901, 0.25]]}}, "notes_on_the_results": {"notes": ["The formation energy is relative to bcc Cs, fcc Pd (ferromagnetic in r²SCAN+rVV10, unlike the real metal; the moments lower it by about 10 meV per atom) and rhombohedral Sb.", "The relaxed crystal is itself among the listed phases, one from the Materials Project, and the Materials Project or the COD lists a sample in its space group.", "No moments survive from a start with parallel spins.", "The band gap is indirect, from the zone-boundary point k = (0, 0, 0.5) to a point near k = (0.55, 0, 0.32). The least direct gap lies at a point near k = (0.55, 0.01, 0.33). Here k is in the reciprocal axes of the conventional cell."]}, "run_times": {"relaxation_and_ground_state": ["r²SCAN+rVV10 single point, 2 runs (10 atoms): 8 s (16 k-points) and 24 s (36 k-points, spin-polarised) on 4 vCPUs (AMD EPYC).", "r²SCAN+rVV10 relaxation, 2 runs (10 atoms): 11 s (96 k-points, 4 steps) and 15 s (36 k-points, 7 steps) on 16 vCPUs (AMD EPYC).", "r²SCAN+rVV10 single point with band energies, 2 runs (10 atoms, 36 k-points): 9 s (bands at 40 k-points) and 10 s (bands at 34 k-points) on 16 vCPUs (AMD EPYC).", "r²SCAN+rVV10 single point with band energies (10 atoms, 36 k-points, bands at 24 k-points): 15 s on 4 vCPUs (AMD EPYC).", "r²SCAN+rVV10+SOC single point with band energies (10 atoms, 16 k-points, bands at 11 k-points): 10 s on 16 vCPUs (AMD EPYC).", "Together these used 18 vCPU-minutes."]}}